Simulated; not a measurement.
{"material": "amorphous Hf₀.₆La₀.₄O₁.₁N₀.₄₇ on GaN", "family": "amorphous insulators on GaN and silicon carbide", "design": {"channel": "GaN", "host": "Hf", "guest": "La", "share": 0.4, "nitrogen": 0.3}, "what": "one periodic stack of amorphous Hf₀.₆La₀.₄O₁.₁N₀.₄₇ and GaN(0001), with two interfaces", "formula": "Ga120Hf24La16H18N142O48", "method": "Quenched from the melt with the learned potential PET-MAD, and partly relaxed in r²SCAN with the channel's inner planes held. The barriers use this stack's line-up, HSE06 edges for the channel, and dielectric-dependent PBE0 edges for the vibrating glass. The channel is two mirrored halves, whose backs are capped with hydrogen and face each other across a gap.", "check_against_measurements": {"summary": "Barriers for holes were compared with 18 photoemission values from three groups, mostly of simple oxides on GaN. A change of insulator within one group's values was 0.63 eV off, against 1.03 eV for predicting no change, but among the metal oxides alone it was hardly better than predicting no change. Barriers for electrons failed the same check (1.6 eV off, no better than no change), and oxynitrides, the interface's own dipole and the other properties are unchecked.", "properties": {"barrier for holes": {"bar": "missed, with an error in a change of 0.63 eV, where 0.5 was allowed and predicting no change gives 1.03", "least_change_taken_as_resolved": "0.65 eV"}}, "failed": {"barrier for electrons": "an error in a change of 1.63 eV, against a bar of 0.50 and 1.60 for predicting no change"}}, "known_limit": "Against 12 measured cases on GaN and SiC, ten of this method's conduction edges were within about 0.8 eV, as often high as low. MgO's was about 3 eV too low, and that of an oxide of Al and Ti 1.5 eV too high. So a change in the barrier for electrons between insulators was no better than predicting none.", "caveats": ["By our own rule, a cell is partly crystallised if its cations' strongest Bragg peak is over half a perfect crystal's. Glassy ones have 0.15 to 0.4 of it, and some lie between.", "The hybrid's gaps of these glasses can miss those of real films by about 2 eV either way. Silica's is 9.9 eV against a measured 8.9 (Afanas'ev and Stesmans, 2000), and MgO's barriers on GaN are 2.3 eV for holes and 0.1 for electrons, against a measured 1.2 and 2.8 (Supardan and colleagues, 2019)."], "against_photoemission": "This very pair wasn't compared. In the check's HfO₂ on GaN, the barrier for holes is 0.31 eV above the median of 2 series of measurements (whose values span 1.3 eV). Nitrogen moves the valence edge, and this design may miss by another amount.", "quench_ps": 13.8, "partly_crystallised": false, "strongest_bragg_peak_of_the_cations": 0.312, "barriers_ev": {"electrons": 1.664, "holes": -0.767}, "r2scan_gap_at_one_k_point_ev": 1.113, "largest_force_left_ev_angstrom": 0.203, "structure_from_learned_potential": {"lattice_angstrom": [[9.567, 5.524, 0.0], [-9.567, 5.524, 0.0], [0.0, 0.0, 47.59]], "sites_fractional": [["Ga", 0.9991, 0.5002, 0.5828], ["Ga", 0.1613, 0.8304, 0.5903], ["Ga", 0.0071, 0.004, 0.5886], ["Ga", 0.167, 0.335, 0.5901], ["Ga", 0.343, 0.6687, 0.589], ["Ga", 0.3351, 0.1674, 0.5819], ["Ga", 0.4968, 0.4951, 0.5904], ["Ga", 0.6794, 0.8273, 0.5883], ["Ga", 0.4988, 0.0009, 0.5911], ["Ga", 0.6759, 0.3456, 0.5923], ["Ga", 0.8278, 0.6785, 0.5912], ["Ga", 0.8281, 0.1576, 0.5928], ["N", 0.1719, 0.6682, 0.5768], ["N", 0.3295, 0.9955, 0.5761], ["N", 0.1698, 0.1711, 0.5746], ["N", 0.3325, 0.4991, 0.5754], ["N", 0.511, 0.8388, 0.5774], ["N", 0.5042, 0.3326, 0.5758], ["N", 0.6595, 0.6579, 0.574], ["N", 0.8381, 0.9997, 0.5758], ["N", 0.6672, 0.17, 0.5782], ["N", 0.8386, 0.5135, 0.5759], ["N", 0.0, 0.8346, 0.5758], ["N", 0.9942, 0.3288, 0.5767], ["Ga", 0.1688, 0.6681, 0.5345], ["Ga", 0.3331, 0.9979, 0.5343], ["Ga", 0.1656, 0.1672, 0.5337], ["Ga", 0.3337, 0.4997, 0.535], ["Ga", 0.5022, 0.8345, 0.5354], ["Ga", 0.5028, 0.3356, 0.5344], ["Ga", 0.6658, 0.6655, 0.534], ["Ga", 0.8336, 0.0002, 0.5348], ["Ga", 0.6673, 0.1677, 0.5364], ["Ga", 0.832, 0.5018, 0.5346], ["Ga", 0.9993, 0.8327, 0.535], ["Ga", 0.9989, 0.3307, 0.5348], ["N", 0.0, 0.5, 0.5215], ["N", 0.1667, 0.8333, 0.5215], ["N", 0.0, 0.0, 0.5215], ["N", 0.1667, 0.3333, 0.5215], ["N", 0.3333, 0.6667, 0.5215], ["N", 0.3333, 0.1667, 0.5215], ["N", 0.5, 0.5, 0.5215], ["N", 0.6667, 0.8333, 0.5215], ["N", 0.5, 0.0, 0.5215], ["N", 0.6667, 0.3333, 0.5215], ["N", 0.8333, 0.6667, 0.5215], ["N", 0.8333, 0.1667, 0.5215], ["Ga", 0.0, 0.5, 0.4804], ["Ga", 0.1667, 0.8333, 0.4804], ["Ga", 0.0, 0.0, 0.4804], ["Ga", 0.1667, 0.3333, 0.4804], ["Ga", 0.3333, 0.6667, 0.4804], ["Ga", 0.3333, 0.1667, 0.4804], ["Ga", 0.5, 0.5, 0.4804], ["Ga", 0.6667, 0.8333, 0.4804], ["Ga", 0.5, 0.0, 0.4804], ["Ga", 0.6667, 0.3333, 0.4804], ["Ga", 0.8333, 0.6667, 0.4804], ["Ga", 0.8333, 0.1667, 0.4804], ["N", 0.1667, 0.6667, 0.467], ["N", 0.3333, 1.0, 0.467], ["N", 0.1667, 0.1667, 0.467], ["N", 0.3333, 0.5, 0.467], ["N", 0.5, 0.8333, 0.467], ["N", 0.5, 0.3333, 0.467], ["N", 0.6667, 0.6667, 0.467], ["N", 0.8333, 1.0, 0.467], ["N", 0.6667, 0.1667, 0.467], ["N", 0.8333, 0.5, 0.467], ["N", 0.0, 0.8333, 0.467], ["N", 1.0, 0.3333, 0.467], ["Ga", 0.1667, 0.6667, 0.4258], ["Ga", 0.3333, 1.0, 0.4258], ["Ga", 0.1667, 0.1667, 0.4258], ["Ga", 0.3333, 0.5, 0.4258], ["Ga", 0.5, 0.8333, 0.4258], ["Ga", 0.5, 0.3333, 0.4258], ["Ga", 0.6667, 0.6667, 0.4258], ["Ga", 0.8333, 1.0, 0.4258], ["Ga", 0.6667, 0.1667, 0.4258], ["Ga", 0.8333, 0.5, 0.4258], ["Ga", 0.0, 0.8333, 0.4258], ["Ga", 1.0, 0.3333, 0.4258], ["N", 0.0, 0.5, 0.4124], ["N", 0.1667, 0.8333, 0.4124], ["N", 0.0, 0.0, 0.4124], ["N", 0.1667, 0.3333, 0.4124], ["N", 0.3333, 0.6667, 0.4124], ["N", 0.3333, 0.1667, 0.4124], ["N", 0.5, 0.5, 0.4124], ["N", 0.6667, 0.8333, 0.4124], ["N", 0.5, 0.0, 0.4124], ["N", 0.6667, 0.3333, 0.4124], ["N", 0.8333, 0.6667, 0.4124], ["N", 0.8333, 0.1667, 0.4124], ["Ga", 0.0, 0.5, 0.3713], ["Ga", 0.1667, 0.8333, 0.3713], ["Ga", 0.0, 0.0, 0.3713], ["Ga", 0.1667, 0.3333, 0.3713], ["Ga", 0.3333, 0.6667, 0.3713], ["Ga", 0.3333, 0.1667, 0.3713], ["Ga", 0.5, 0.5, 0.3713], ["Ga", 0.6667, 0.8333, 0.3713], ["Ga", 0.5, 0.0, 0.3713], ["Ga", 0.6667, 0.3333, 0.3713], ["Ga", 0.8333, 0.6667, 0.3713], ["Ga", 0.8333, 0.1667, 0.3713], ["N", 0.1667, 0.6667, 0.3578], ["N", 0.3333, 1.0, 0.3578], ["N", 0.1667, 0.1667, 0.3578], ["N", 0.3333, 0.5, 0.3578], ["N", 0.5, 0.8333, 0.3578], ["N", 0.5, 0.3333, 0.3578], ["N", 0.6667, 0.6667, 0.3578], ["N", 0.8333, 1.0, 0.3578], ["N", 0.6667, 0.1667, 0.3578], ["N", 0.8333, 0.5, 0.3578], ["N", 0.0, 0.8333, 0.3578], ["N", 1.0, 0.3333, 0.3578], ["H", 0.3333, 1.0, 0.3364], ["H", 0.1667, 0.1667, 0.3364], ["H", 0.3333, 0.5, 0.3364], ["H", 0.5, 0.8333, 0.3364], ["H", 0.6667, 0.6667, 0.3364], ["H", 0.6667, 0.1667, 0.3364], ["H", 0.8333, 0.5, 0.3364], ["H", 0.0, 0.8333, 0.3364], ["H", 1.0, 0.3333, 0.3364], ["Ga", 0.0016, 0.5026, 0.0079], ["Ga", 0.1679, 0.8366, 0.9967], ["Ga", 0.9999, 0.0017, 0.0027], ["Ga", 0.1707, 0.3319, 0.9992], ["Ga", 0.328, 0.6618, 0.9969], ["Ga", 0.3325, 0.1672, 0.0019], ["Ga", 0.4959, 0.504, 0.0011], ["Ga", 0.665, 0.8326, 0.0011], ["Ga", 0.4993, 0.0019, 0.9963], ["Ga", 0.6639, 0.3334, 0.0079], ["Ga", 0.8307, 0.6702, 0.9965], ["Ga", 0.8355, 0.1701, 0.9972], ["N", 0.1667, 0.6711, 0.0132], ["N", 0.3357, 0.0008, 0.013], ["N", 0.1672, 0.1683, 0.0152], ["N", 0.328, 0.5014, 0.0143], ["N", 0.4946, 0.8325, 0.0114], ["N", 0.4994, 0.3363, 0.0145], ["N", 0.6676, 0.6664, 0.0142], ["N", 0.8315, 0.0048, 0.0133], ["N", 0.6677, 0.1671, 0.0125], ["N", 0.8326, 0.5027, 0.0126], ["N", 0.9979, 0.8298, 0.0126], ["N", 0.0009, 0.3338, 0.0126], ["Ga", 0.1703, 0.6705, 0.0549], ["Ga", 0.3339, 0.9995, 0.0539], ["Ga", 0.1668, 0.1672, 0.0554], ["Ga", 0.3322, 0.5007, 0.0546], ["Ga", 0.4986, 0.8329, 0.0533], ["Ga", 0.4976, 0.3337, 0.0559], ["Ga", 0.6673, 0.6669, 0.0546], ["Ga", 0.8328, 0.0003, 0.0545], ["Ga", 0.6664, 0.1634, 0.0547], ["Ga", 0.8334, 0.5027, 0.056], ["Ga", 0.0002, 0.8322, 0.0538], ["Ga", 0.0004, 0.3308, 0.0549], ["N", 0.0, 0.5, 0.068], ["N", 0.1667, 0.8333, 0.068], ["N", 0.0, 0.0, 0.068], ["N", 0.1667, 0.3333, 0.068], ["N", 0.3333, 0.6667, 0.068], ["N", 0.3333, 0.1667, 0.068], ["N", 0.5, 0.5, 0.068], ["N", 0.6667, 0.8333, 0.068], ["N", 0.5, 0.0, 0.068], ["N", 0.6667, 0.3333, 0.068], ["N", 0.8333, 0.6667, 0.068], ["N", 0.8333, 0.1667, 0.068], ["Ga", 0.0, 0.5, 0.1091], ["Ga", 0.1667, 0.8333, 0.1091], ["Ga", 0.0, 0.0, 0.1091], ["Ga", 0.1667, 0.3333, 0.1091], ["Ga", 0.3333, 0.6667, 0.1091], ["Ga", 0.3333, 0.1667, 0.1091], ["Ga", 0.5, 0.5, 0.1091], ["Ga", 0.6667, 0.8333, 0.1091], ["Ga", 0.5, 0.0, 0.1091], ["Ga", 0.6667, 0.3333, 0.1091], ["Ga", 0.8333, 0.6667, 0.1091], ["Ga", 0.8333, 0.1667, 0.1091], ["N", 0.1667, 0.6667, 0.1226], ["N", 0.3333, 1.0, 0.1226], ["N", 0.1667, 0.1667, 0.1226], ["N", 0.3333, 0.5, 0.1226], ["N", 0.5, 0.8333, 0.1226], ["N", 0.5, 0.3333, 0.1226], ["N", 0.6667, 0.6667, 0.1226], ["N", 0.8333, 1.0, 0.1226], ["N", 0.6667, 0.1667, 0.1226], ["N", 0.8333, 0.5, 0.1226], ["N", 0.0, 0.8333, 0.1226], ["N", 1.0, 0.3333, 0.1226], ["Ga", 0.1667, 0.6667, 0.1637], ["Ga", 0.3333, 1.0, 0.1637], ["Ga", 0.1667, 0.1667, 0.1637], ["Ga", 0.3333, 0.5, 0.1637], ["Ga", 0.5, 0.8333, 0.1637], ["Ga", 0.5, 0.3333, 0.1637], ["Ga", 0.6667, 0.6667, 0.1637], ["Ga", 0.8333, 1.0, 0.1637], ["Ga", 0.6667, 0.1667, 0.1637], ["Ga", 0.8333, 0.5, 0.1637], ["Ga", 0.0, 0.8333, 0.1637], ["Ga", 1.0, 0.3333, 0.1637], ["N", 0.0, 0.5, 0.1772], ["N", 0.1667, 0.8333, 0.1772], ["N", 0.0, 0.0, 0.1772], ["N", 0.1667, 0.3333, 0.1772], ["N", 0.3333, 0.6667, 0.1772], ["N", 0.3333, 0.1667, 0.1772], ["N", 0.5, 0.5, 0.1772], ["N", 0.6667, 0.8333, 0.1772], ["N", 0.5, 0.0, 0.1772], ["N", 0.6667, 0.3333, 0.1772], ["N", 0.8333, 0.6667, 0.1772], ["N", 0.8333, 0.1667, 0.1772], ["Ga", 0.0, 0.5, 0.2183], ["Ga", 0.1667, 0.8333, 0.2183], ["Ga", 0.0, 0.0, 0.2183], ["Ga", 0.1667, 0.3333, 0.2183], ["Ga", 0.3333, 0.6667, 0.2183], ["Ga", 0.3333, 0.1667, 0.2183], ["Ga", 0.5, 0.5, 0.2183], ["Ga", 0.6667, 0.8333, 0.2183], ["Ga", 0.5, 0.0, 0.2183], ["Ga", 0.6667, 0.3333, 0.2183], ["Ga", 0.8333, 0.6667, 0.2183], ["Ga", 0.8333, 0.1667, 0.2183], ["N", 0.1667, 0.6667, 0.2317], ["N", 0.3333, 1.0, 0.2317], ["N", 0.1667, 0.1667, 0.2317], ["N", 0.3333, 0.5, 0.2317], ["N", 0.5, 0.8333, 0.2317], ["N", 0.5, 0.3333, 0.2317], ["N", 0.6667, 0.6667, 0.2317], ["N", 0.8333, 1.0, 0.2317], ["N", 0.6667, 0.1667, 0.2317], ["N", 0.8333, 0.5, 0.2317], ["N", 0.0, 0.8333, 0.2317], ["N", 1.0, 0.3333, 0.2317], ["H", 0.3333, 1.0, 0.2532], ["H", 0.1667, 0.1667, 0.2532], ["H", 0.3333, 0.5, 0.2532], ["H", 0.5, 0.8333, 0.2532], ["H", 0.6667, 0.6667, 0.2532], ["H", 0.6667, 0.1667, 0.2532], ["H", 0.8333, 0.5, 0.2532], ["H", 0.0, 0.8333, 0.2532], ["H", 1.0, 0.3333, 0.2532], ["O", 0.7364, 0.0743, 0.9009], ["O", 0.3274, 0.1801, 0.9635], ["La", 0.4184, 0.5865, 0.8847], ["Hf", 0.0405, 0.4102, 0.8068], ["La", 0.3152, 0.812, 0.658], ["La", 0.5487, 0.8861, 0.7263], ["O", 0.1203, 0.5074, 0.8417], ["N", 0.0872, 0.1012, 0.7372], ["Hf", 0.1708, 0.6999, 0.8596], ["Hf", 0.0342, 0.0577, 0.777], ["La", 0.6616, 0.1857, 0.6536], ["O", 0.5053, 0.6971, 0.841], ["N", 0.1877, 0.856, 0.9576], ["O", 0.2889, 0.0998, 0.7871], ["N", 0.4923, 0.4883, 0.6293], ["O", 0.425, 0.4162, 0.8536], ["O", 0.2049, 0.8616, 0.8874], ["O", 0.0559, 0.0328, 0.6268], ["N", 0.5523, 0.445, 0.9108], ["Hf", 0.2234, 0.7093, 0.7503], ["Hf", 0.3332, 0.0063, 0.8213], ["N", 0.7602, 0.5627, 0.7404], ["N", 0.7129, 0.3976, 0.6298], ["Hf", 0.4636, 0.1195, 0.7616], ["Hf", 0.9111, 0.7995, 0.8329], ["Hf", 0.9983, 0.8556, 0.652], ["O", 0.6292, 0.4285, 0.6863], ["N", 0.5441, 0.1214, 0.8029], ["O", 0.5644, 0.862, 0.7839], ["O", 0.8459, 0.1918, 0.9584], ["N", 0.6355, 0.7592, 0.9064], ["N", 0.2099, 0.5927, 0.785], ["Hf", 0.6994, 0.3189, 0.8204], ["La", 0.6962, 0.213, 0.9278], ["Hf", 0.6339, 0.6386, 0.9412], ["O", 0.1451, 0.9455, 0.6831], ["O", 0.8492, 0.0478, 0.7672], ["N", 0.8935, 0.9599, 0.6756], ["Hf", 0.0008, 0.1573, 0.6497], ["Hf", 0.4614, 0.2971, 0.8788], ["O", 0.882, 0.4304, 0.9154], ["O", 0.5229, 0.0252, 0.9577], ["O", 0.018, 0.9321, 0.912], ["N", 0.8132, 0.1076, 0.6318], ["N", 0.3389, 0.6619, 0.7238], ["La", 0.2511, 0.1718, 0.7032], ["La", 0.1025, 0.4528, 0.9322], ["O", 0.2386, 0.6442, 0.8949], ["O", 0.028, 0.4177, 0.7275], ["Hf", 0.7081, 0.8608, 0.6572], ["N", 0.2877, 0.1582, 0.9065], ["N", 0.5063, 0.596, 0.7898], ["O", 0.1137, 0.2706, 0.7946], ["La", 0.9352, 0.8402, 0.7201], ["La", 0.8097, 0.5661, 0.8926], ["O", 0.7329, 0.6791, 0.8575], ["Hf", 0.1634, 0.0104, 0.9423], ["N", 0.7893, 0.7612, 0.6262], ["O", 0.95, 0.9544, 0.8623], ["N", 0.8305, 0.2317, 0.8169], ["La", 0.8597, 0.4853, 0.7054], ["La", 0.7193, 0.9109, 0.8641], ["La", 0.9017, 0.1783, 0.7227], ["O", 0.125, 0.9268, 0.8313], ["Hf", 0.7158, 0.7817, 0.7801], ["O", 0.0141, 0.0155, 0.9645], ["O", 0.7935, 0.9036, 0.8157], ["O", 0.1725, 0.3249, 0.9608], ["La", 0.8369, 0.981, 0.9323], ["La", 0.3524, 0.3455, 0.7832], ["O", 0.9722, 0.6689, 0.8547], ["O", 0.8886, 0.6744, 0.6742], ["O", 0.7844, 0.2511, 0.6938], ["O", 0.0397, 0.6852, 0.7387], ["Hf", 0.4014, 0.7104, 0.8064], ["N", 0.3257, 0.8205, 0.831], ["N", 0.4708, 0.5022, 0.9629], ["O", 0.6587, 0.1283, 0.7519], ["O", 0.1304, 0.8088, 0.6288], ["O", 0.6217, 0.6783, 0.6769], ["O", 0.3428, 0.4256, 0.6888], ["O", 0.3586, 0.1155, 0.8551], ["O", 0.4284, 0.2653, 0.7405], ["Hf", 0.1499, 0.0004, 0.8776], ["O", 0.2818, 0.6445, 0.9589], ["O", 0.365, 0.675, 0.6277], ["N", 0.3622, 0.9227, 0.7474], ["O", 0.076, 0.2543, 0.6876], ["Hf", 0.2008, 0.4799, 0.7047], ["O", 0.4609, 0.9958, 0.629], ["La", 0.3463, 0.8375, 0.9301], ["Hf", 0.3282, 0.4897, 0.6473], ["Hf", 0.8888, 0.6264, 0.7726], ["O", 0.6766, 0.8206, 0.9631], ["O", 0.6604, 0.3489, 0.8616], ["Hf", 0.5872, 0.56, 0.8265], ["O", 0.803, 0.6443, 0.9579], ["O", 0.1957, 0.5647, 0.67], ["O", 0.5736, 0.9173, 0.6764], ["O", 0.251, 0.4025, 0.9097], ["O", 0.6922, 0.7885, 0.7367], ["O", 0.5516, 0.3743, 0.8078], ["N", 0.943, 0.8462, 0.7715], ["Hf", 0.347, 0.3396, 0.9375], ["Hf", 0.706, 0.0754, 0.7907], ["N", 0.1611, 0.3308, 0.6291], ["La", 0.5604, 0.5423, 0.7188], ["Hf", 0.6754, 0.5415, 0.6506], ["N", 0.7717, 0.6496, 0.8039], ["O", 0.8839, 0.4673, 0.7966]]}, "structure_after_r2scan": {"lattice_angstrom": [[9.567, 5.524, 0.0], [-9.567, 5.524, 0.0], [0.0, 0.0, 47.59]], "sites_fractional": [["Ga", 0.9996, 0.5005, 0.5843], ["Ga", 0.1623, 0.8307, 0.5906], ["Ga", 0.0073, 0.0043, 0.589], ["Ga", 0.1683, 0.3358, 0.5902], ["Ga", 0.3449, 0.6701, 0.5896], ["Ga", 0.3352, 0.167, 0.583], ["Ga", 0.498, 0.4956, 0.591], ["Ga", 0.6839, 0.8263, 0.5905], ["Ga", 0.4994, 0.001, 0.5915], ["Ga", 0.6768, 0.3471, 0.5928], ["Ga", 0.8272, 0.6786, 0.5913], ["Ga", 0.8297, 0.1579, 0.5929], ["N", 0.1727, 0.6682, 0.5772], ["N", 0.33, 0.9957, 0.5761], ["N", 0.1706, 0.1713, 0.5747], ["N", 0.3341, 0.5004, 0.5756], ["N", 0.5132, 0.8393, 0.5779], ["N", 0.5041, 0.3324, 0.5761], ["N", 0.6594, 0.6573, 0.5739], ["N", 0.8389, 0.9996, 0.5759], ["N", 0.6683, 0.1707, 0.5784], ["N", 0.8396, 0.5137, 0.576], ["N", 0.0008, 0.835, 0.576], ["N", 0.9955, 0.33, 0.5767], ["Ga", 0.1687, 0.6679, 0.535], ["Ga", 0.3331, 0.9981, 0.5347], ["Ga", 0.1659, 0.1673, 0.5341], ["Ga", 0.334, 0.5001, 0.5353], ["Ga", 0.5033, 0.8348, 0.5361], ["Ga", 0.5026, 0.3355, 0.5349], ["Ga", 0.6655, 0.6656, 0.5344], ["Ga", 0.8334, 0.9998, 0.5353], ["Ga", 0.6673, 0.1677, 0.5368], ["Ga", 0.8326, 0.5022, 0.535], ["Ga", 0.9993, 0.8329, 0.5353], ["Ga", 0.9988, 0.331, 0.5352], ["N", 0.0, 0.5, 0.5215], ["N", 0.1667, 0.8333, 0.5215], ["N", 0.0, 0.0, 0.5215], ["N", 0.1667, 0.3333, 0.5215], ["N", 0.3333, 0.6667, 0.5215], ["N", 0.3333, 0.1667, 0.5215], ["N", 0.5, 0.5, 0.5215], ["N", 0.6667, 0.8333, 0.5215], ["N", 0.5, 0.0, 0.5215], ["N", 0.6667, 0.3333, 0.5215], ["N", 0.8333, 0.6667, 0.5215], ["N", 0.8333, 0.1667, 0.5215], ["Ga", 0.0, 0.5, 0.4804], ["Ga", 0.1667, 0.8333, 0.4804], ["Ga", 0.0, 0.0, 0.4804], ["Ga", 0.1667, 0.3333, 0.4804], ["Ga", 0.3333, 0.6667, 0.4804], ["Ga", 0.3333, 0.1667, 0.4804], ["Ga", 0.5, 0.5, 0.4804], ["Ga", 0.6667, 0.8333, 0.4804], ["Ga", 0.5, 0.0, 0.4804], ["Ga", 0.6667, 0.3333, 0.4804], ["Ga", 0.8333, 0.6667, 0.4804], ["Ga", 0.8333, 0.1667, 0.4804], ["N", 0.1667, 0.6667, 0.467], ["N", 0.3333, 1.0, 0.467], ["N", 0.1667, 0.1667, 0.467], ["N", 0.3333, 0.5, 0.467], ["N", 0.5, 0.8333, 0.467], ["N", 0.5, 0.3333, 0.467], ["N", 0.6667, 0.6667, 0.467], ["N", 0.8333, 1.0, 0.467], ["N", 0.6667, 0.1667, 0.467], ["N", 0.8333, 0.5, 0.467], ["N", 0.0, 0.8333, 0.467], ["N", 1.0, 0.3333, 0.467], ["Ga", 0.1667, 0.6667, 0.4258], ["Ga", 0.3333, 1.0, 0.4258], ["Ga", 0.1667, 0.1667, 0.4258], ["Ga", 0.3333, 0.5, 0.4258], ["Ga", 0.5, 0.8333, 0.4258], ["Ga", 0.5, 0.3333, 0.4258], ["Ga", 0.6667, 0.6667, 0.4258], ["Ga", 0.8333, 1.0, 0.4258], ["Ga", 0.6667, 0.1667, 0.4258], ["Ga", 0.8333, 0.5, 0.4258], ["Ga", 0.0, 0.8333, 0.4258], ["Ga", 1.0, 0.3333, 0.4258], ["N", 0.0, 0.5, 0.4124], ["N", 0.1667, 0.8333, 0.4124], ["N", 0.0, 0.0, 0.4124], ["N", 0.1667, 0.3333, 0.4124], ["N", 0.3333, 0.6667, 0.4124], ["N", 0.3333, 0.1667, 0.4124], ["N", 0.5, 0.5, 0.4124], ["N", 0.6667, 0.8333, 0.4124], ["N", 0.5, 0.0, 0.4124], ["N", 0.6667, 0.3333, 0.4124], ["N", 0.8333, 0.6667, 0.4124], ["N", 0.8333, 0.1667, 0.4124], ["Ga", 0.0, 0.5, 0.3713], ["Ga", 0.1667, 0.8333, 0.3713], ["Ga", 0.0, 0.0, 0.3713], ["Ga", 0.1667, 0.3333, 0.3713], ["Ga", 0.3333, 0.6667, 0.3713], ["Ga", 0.3333, 0.1667, 0.3713], ["Ga", 0.5, 0.5, 0.3713], ["Ga", 0.6667, 0.8333, 0.3713], ["Ga", 0.5, 0.0, 0.3713], ["Ga", 0.6667, 0.3333, 0.3713], ["Ga", 0.8333, 0.6667, 0.3713], ["Ga", 0.8333, 0.1667, 0.3713], ["N", 0.1667, 0.6667, 0.3578], ["N", 0.3333, 1.0, 0.3578], ["N", 0.1667, 0.1667, 0.3578], ["N", 0.3333, 0.5, 0.3578], ["N", 0.5, 0.8333, 0.3578], ["N", 0.5, 0.3333, 0.3578], ["N", 0.6667, 0.6667, 0.3578], ["N", 0.8333, 1.0, 0.3578], ["N", 0.6667, 0.1667, 0.3578], ["N", 0.8333, 0.5, 0.3578], ["N", 0.0, 0.8333, 0.3578], ["N", 1.0, 0.3333, 0.3578], ["H", 0.3333, 1.0, 0.3364], ["H", 0.1667, 0.1667, 0.3364], ["H", 0.3333, 0.5, 0.3364], ["H", 0.5, 0.8333, 0.3364], ["H", 0.6667, 0.6667, 0.3364], ["H", 0.6667, 0.1667, 0.3364], ["H", 0.8333, 0.5, 0.3364], ["H", 0.0, 0.8333, 0.3364], ["H", 1.0, 0.3333, 0.3364], ["Ga", 0.0017, 0.5019, 0.0071], ["Ga", 0.1662, 0.8351, 0.9964], ["Ga", 0.9995, 0.9999, 0.002], ["Ga", 0.1698, 0.3306, 0.9985], ["Ga", 0.3255, 0.6589, 0.9974], ["Ga", 0.3302, 0.1646, 0.0012], ["Ga", 0.4935, 0.5018, 0.0007], ["Ga", 0.6637, 0.8309, 0.0013], ["Ga", 0.4982, 0.0006, 0.9965], ["Ga", 0.6629, 0.332, 0.0071], ["Ga", 0.8289, 0.6687, 0.9959], ["Ga", 0.834, 0.1676, 0.997], ["N", 0.1656, 0.6703, 0.0136], ["N", 0.3346, 0.9998, 0.0131], ["N", 0.1659, 0.1668, 0.0149], ["N", 0.3259, 0.4989, 0.0146], ["N", 0.4933, 0.8309, 0.0118], ["N", 0.4977, 0.3337, 0.0142], ["N", 0.6663, 0.6642, 0.0141], ["N", 0.8315, 0.0031, 0.0134], ["N", 0.6671, 0.1661, 0.0126], ["N", 0.832, 0.5019, 0.0123], ["N", 0.9959, 0.828, 0.0126], ["N", 0.9997, 0.3325, 0.0125], ["Ga", 0.1698, 0.6704, 0.0546], ["Ga", 0.3337, 0.9994, 0.0537], ["Ga", 0.1666, 0.1671, 0.0549], ["Ga", 0.3317, 0.5004, 0.0545], ["Ga", 0.4982, 0.8327, 0.0532], ["Ga", 0.4973, 0.3334, 0.0554], ["Ga", 0.6672, 0.6665, 0.0543], ["Ga", 0.8331, 0.0003, 0.0542], ["Ga", 0.6663, 0.1634, 0.0544], ["Ga", 0.8334, 0.5028, 0.0554], ["Ga", 0.9998, 0.832, 0.0535], ["Ga", 0.0005, 0.3308, 0.0544], ["N", 0.0, 0.5, 0.068], ["N", 0.1667, 0.8333, 0.068], ["N", 0.0, 0.0, 0.068], ["N", 0.1667, 0.3333, 0.068], ["N", 0.3333, 0.6667, 0.068], ["N", 0.3333, 0.1667, 0.068], ["N", 0.5, 0.5, 0.068], ["N", 0.6667, 0.8333, 0.068], ["N", 0.5, 0.0, 0.068], ["N", 0.6667, 0.3333, 0.068], ["N", 0.8333, 0.6667, 0.068], ["N", 0.8333, 0.1667, 0.068], ["Ga", 0.0, 0.5, 0.1091], ["Ga", 0.1667, 0.8333, 0.1091], ["Ga", 0.0, 0.0, 0.1091], ["Ga", 0.1667, 0.3333, 0.1091], ["Ga", 0.3333, 0.6667, 0.1091], ["Ga", 0.3333, 0.1667, 0.1091], ["Ga", 0.5, 0.5, 0.1091], ["Ga", 0.6667, 0.8333, 0.1091], ["Ga", 0.5, 0.0, 0.1091], ["Ga", 0.6667, 0.3333, 0.1091], ["Ga", 0.8333, 0.6667, 0.1091], ["Ga", 0.8333, 0.1667, 0.1091], ["N", 0.1667, 0.6667, 0.1226], ["N", 0.3333, 1.0, 0.1226], ["N", 0.1667, 0.1667, 0.1226], ["N", 0.3333, 0.5, 0.1226], ["N", 0.5, 0.8333, 0.1226], ["N", 0.5, 0.3333, 0.1226], ["N", 0.6667, 0.6667, 0.1226], ["N", 0.8333, 1.0, 0.1226], ["N", 0.6667, 0.1667, 0.1226], ["N", 0.8333, 0.5, 0.1226], ["N", 0.0, 0.8333, 0.1226], ["N", 1.0, 0.3333, 0.1226], ["Ga", 0.1667, 0.6667, 0.1637], ["Ga", 0.3333, 1.0, 0.1637], ["Ga", 0.1667, 0.1667, 0.1637], ["Ga", 0.3333, 0.5, 0.1637], ["Ga", 0.5, 0.8333, 0.1637], ["Ga", 0.5, 0.3333, 0.1637], ["Ga", 0.6667, 0.6667, 0.1637], ["Ga", 0.8333, 1.0, 0.1637], ["Ga", 0.6667, 0.1667, 0.1637], ["Ga", 0.8333, 0.5, 0.1637], ["Ga", 0.0, 0.8333, 0.1637], ["Ga", 1.0, 0.3333, 0.1637], ["N", 0.0, 0.5, 0.1772], ["N", 0.1667, 0.8333, 0.1772], ["N", 0.0, 0.0, 0.1772], ["N", 0.1667, 0.3333, 0.1772], ["N", 0.3333, 0.6667, 0.1772], ["N", 0.3333, 0.1667, 0.1772], ["N", 0.5, 0.5, 0.1772], ["N", 0.6667, 0.8333, 0.1772], ["N", 0.5, 0.0, 0.1772], ["N", 0.6667, 0.3333, 0.1772], ["N", 0.8333, 0.6667, 0.1772], ["N", 0.8333, 0.1667, 0.1772], ["Ga", 0.0, 0.5, 0.2183], ["Ga", 0.1667, 0.8333, 0.2183], ["Ga", 0.0, 0.0, 0.2183], ["Ga", 0.1667, 0.3333, 0.2183], ["Ga", 0.3333, 0.6667, 0.2183], ["Ga", 0.3333, 0.1667, 0.2183], ["Ga", 0.5, 0.5, 0.2183], ["Ga", 0.6667, 0.8333, 0.2183], ["Ga", 0.5, 0.0, 0.2183], ["Ga", 0.6667, 0.3333, 0.2183], ["Ga", 0.8333, 0.6667, 0.2183], ["Ga", 0.8333, 0.1667, 0.2183], ["N", 0.1667, 0.6667, 0.2317], ["N", 0.3333, 1.0, 0.2317], ["N", 0.1667, 0.1667, 0.2317], ["N", 0.3333, 0.5, 0.2317], ["N", 0.5, 0.8333, 0.2317], ["N", 0.5, 0.3333, 0.2317], ["N", 0.6667, 0.6667, 0.2317], ["N", 0.8333, 1.0, 0.2317], ["N", 0.6667, 0.1667, 0.2317], ["N", 0.8333, 0.5, 0.2317], ["N", 0.0, 0.8333, 0.2317], ["N", 1.0, 0.3333, 0.2317], ["H", 0.3333, 1.0, 0.2532], ["H", 0.1667, 0.1667, 0.2532], ["H", 0.3333, 0.5, 0.2532], ["H", 0.5, 0.8333, 0.2532], ["H", 0.6667, 0.6667, 0.2532], ["H", 0.6667, 0.1667, 0.2532], ["H", 0.8333, 0.5, 0.2532], ["H", 0.0, 0.8333, 0.2532], ["H", 1.0, 0.3333, 0.2532], ["O", 0.7501, 0.0752, 0.8992], ["O", 0.3223, 0.1725, 0.963], ["La", 0.4194, 0.5831, 0.8834], ["Hf", 0.0572, 0.432, 0.8063], ["La", 0.3182, 0.8131, 0.6597], ["La", 0.5533, 0.9025, 0.7268], ["O", 0.1488, 0.5255, 0.8409], ["N", 0.094, 0.1103, 0.736], ["Hf", 0.1901, 0.7141, 0.8597], ["Hf", 0.0475, 0.0715, 0.7757], ["La", 0.6628, 0.1847, 0.6539], ["O", 0.5226, 0.699, 0.8415], ["N", 0.1832, 0.8508, 0.9576], ["O", 0.288, 0.1023, 0.7899], ["N", 0.4929, 0.4885, 0.6301], ["O", 0.4345, 0.4171, 0.8517], ["O", 0.2173, 0.8664, 0.8912], ["O", 0.0597, 0.0362, 0.6268], ["N", 0.5458, 0.4449, 0.911], ["Hf", 0.2295, 0.7304, 0.75], ["Hf", 0.3496, 0.0053, 0.8215], ["N", 0.7602, 0.5635, 0.7422], ["N", 0.7168, 0.402, 0.6302], ["Hf", 0.4776, 0.1346, 0.7626], ["Hf", 0.928, 0.7654, 0.8383], ["Hf", 0.0072, 0.8623, 0.6525], ["O", 0.6284, 0.4317, 0.687], ["N", 0.5564, 0.1318, 0.8046], ["O", 0.5517, 0.8634, 0.7784], ["O", 0.8397, 0.1811, 0.9585], ["N", 0.6314, 0.7578, 0.9071], ["N", 0.2222, 0.6166, 0.7847], ["Hf", 0.7137, 0.3272, 0.8228], ["La", 0.6911, 0.2006, 0.9258], ["Hf", 0.6248, 0.6349, 0.9412], ["O", 0.1533, 0.9506, 0.6823], ["O", 0.8573, 0.0565, 0.767], ["N", 0.8975, 0.9662, 0.6756], ["Hf", 0.0049, 0.162, 0.6501], ["Hf", 0.4665, 0.2983, 0.878], ["O", 0.8764, 0.421, 0.9203], ["O", 0.5217, 0.0229, 0.9582], ["O", 0.0174, 0.9381, 0.9096], ["N", 0.8187, 0.1139, 0.632], ["N", 0.3329, 0.6862, 0.7202], ["La", 0.2626, 0.1846, 0.7039], ["La", 0.1007, 0.4449, 0.931], ["O", 0.2429, 0.6438, 0.8954], ["O", 0.0288, 0.4235, 0.7277], ["Hf", 0.7105, 0.8644, 0.6575], ["N", 0.2952, 0.1564, 0.9062], ["N", 0.5177, 0.6051, 0.7896], ["O", 0.1265, 0.2882, 0.7935], ["La", 0.9384, 0.8493, 0.7198], ["La", 0.8142, 0.566, 0.8989], ["O", 0.7464, 0.6723, 0.8604], ["Hf", 0.1621, 0.0045, 0.941], ["N", 0.7842, 0.7703, 0.6247], ["O", 0.972, 0.9504, 0.8549], ["N", 0.8483, 0.2527, 0.8147], ["La", 0.8578, 0.4878, 0.7066], ["La", 0.7317, 0.906, 0.8634], ["La", 0.9056, 0.1833, 0.7225], ["O", 0.1444, 0.872, 0.8363], ["Hf", 0.724, 0.8058, 0.78], ["O", 0.0141, 0.0072, 0.964], ["O", 0.7442, 0.934, 0.8142], ["O", 0.1676, 0.3177, 0.9605], ["La", 0.8327, 0.9756, 0.9325], ["La", 0.363, 0.3512, 0.7867], ["O", 0.9734, 0.6385, 0.8617], ["O", 0.8891, 0.6772, 0.6727], ["O", 0.781, 0.2527, 0.6942], ["O", 0.0403, 0.6962, 0.7395], ["Hf", 0.415, 0.7208, 0.8057], ["N", 0.3659, 0.835, 0.8346], ["N", 0.4626, 0.4976, 0.963], ["O", 0.6599, 0.1353, 0.752], ["O", 0.1319, 0.8101, 0.629], ["O", 0.6293, 0.6853, 0.6776], ["O", 0.3467, 0.4401, 0.6902], ["O", 0.3528, 0.1183, 0.8533], ["O", 0.4311, 0.2774, 0.7425], ["Hf", 0.1624, 0.0002, 0.877], ["O", 0.2712, 0.6347, 0.9602], ["O", 0.3684, 0.6765, 0.6282], ["N", 0.3658, 0.942, 0.7482], ["O", 0.0812, 0.264, 0.6872], ["Hf", 0.2006, 0.492, 0.7043], ["O", 0.4605, 0.0001, 0.629], ["La", 0.3462, 0.8282, 0.931], ["Hf", 0.3301, 0.4923, 0.6477], ["Hf", 0.8941, 0.6413, 0.773], ["O", 0.673, 0.8165, 0.9638], ["O", 0.6609, 0.3345, 0.8649], ["Hf", 0.6036, 0.5737, 0.8263], ["O", 0.7983, 0.6408, 0.9572], ["O", 0.1871, 0.566, 0.669], ["O", 0.5755, 0.9242, 0.6751], ["O", 0.2479, 0.3933, 0.9085], ["O", 0.6965, 0.7982, 0.7366], ["O", 0.5835, 0.3951, 0.808], ["N", 0.9462, 0.8624, 0.7699], ["Hf", 0.345, 0.3337, 0.9364], ["Hf", 0.7165, 0.082, 0.7927], ["N", 0.1649, 0.3348, 0.6291], ["La", 0.5649, 0.5518, 0.721], ["Hf", 0.6772, 0.5429, 0.6517], ["N", 0.792, 0.6873, 0.8057], ["O", 0.9018, 0.5003, 0.8008]]}, "definitions": "The barrier for holes is the channel's valence edge less the insulator's, and that for electrons is the insulator's conduction edge less the channel's. By our own rule, the glass's valence edge passes over one filled level for every 20 anions, which in oxides usually puts it 0.2 to 0.7 eV under the highest, and with nitrogen can put it further. Its conduction edge passes over up to as many empty levels that are spread over fewer than ten atoms.", "run_times": ["r²SCAN and HSE06 on the channel's crystal (4 atoms): 11 s on 16 vCPUs (Intel Xeon).", "melt, quench and vibrations of the glass with PET-MAD, 6 runs (98 atoms): 682 to 764 s each on 4 vCPUs (Intel Xeon).", "r²SCAN relaxation of the glass in the DFT code, 6 runs (98 atoms): 229 to 526 s each on 16 vCPUs (Intel Xeon).", "levels of the glass in the DFT code, once with HSE06 and twice with dielectric-dependent PBE0, 6 runs (98 atoms): 646 to 1,041 s each on 16 vCPUs (Intel Xeon).", "melt and quench of the insulator on the channel with PET-MAD, 10 runs (278 atoms): 1,190 to 1,556 s each on 16 vCPUs (AMD EPYC).", "r²SCAN relaxation of the stack in the DFT code, 10 runs (368 atoms): 629 to 1,324 s each on 16 vCPUs (AMD EPYC, Intel Xeon)."]}